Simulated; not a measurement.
{"property": "XPS core-level shifts at a defect", "host": "α-quartz SiO₂", "formula": "SiO2", "space_group": "P3_221", "defect": "Ge on a site of Si next to a vacancy of O", "symbol": "Ge_Si–v_O(+2)", "charge": 2, "series": ["Core-level shifts of Ge in α-quartz SiO₂", "Core-level shifts of the host's atoms around a guest on a site of Si next to a vacancy of O in α-quartz SiO₂"], "method": "Every value is calculated by DFT, and not measured, in the plane-wave PAW program VASP 6.6.1. The cell has 144 sites, on a lattice from r²SCAN in our DFT code, with one mean-value k-point, a cutoff of 410 eV, a finer grid for the density than usual and the PAW files Ge_d_GW, O and Si_GW. The start is the lowest state of this charge in an earlier search of many sites, shapes and spins, in r²SCAN and HSE06. Its relaxation is in the meta-GGA r²SCAN, as a closed shell. That state's bonds, charges and core levels are used to choose at most three atoms, within 5.5 Å of the defect. On that structure, r²SCAN, the screened hybrid HSE06 and the GGA PBEsol give each one's binding energy as the difference of two total energies (ΔSCF), without and with a whole core hole. Its electron leaves the cell, the valence electrons relax, and the atoms and the other core electrons are held. The hole has no spin, and there is no spin–orbit coupling. Such an energy holds a constant of the PAW file, so only its shift is given, from a reference in the same supercell. Our own code aligns each cell with the perfect one by its far atoms' core levels, and takes out the potential of a charged defect's images, as Kumagai and Oba's point charges (Phys. Rev. B 89, 195205) in the crystal's calculated static permittivity. Bader charges are from critic2, with the smooth valence density summed in the whole density's basins, so they can differ from all-electron ones. The warm-ups start from neutral atoms' density, which in a charged cell draws a harmless warning from VASP's mixer (BRMIX).", "definitions": "A positive shift is to a higher binding energy. It's that between two peaks of one sample, with one Fermi level, in the limit of few defects. A defect that moves the Fermi level also moves all the peaks together, which isn't counted. A charged defect's own potential is counted, with no screening by free carriers or by a nearby defect of the other sign. The initial-state part is from the Kohn–Sham core level in the ground state, and the screening part is the rest, which is negative where the electrons screen the hole better than at the reference. The final state is the one that an SCF with a closed shell reached, and there are no satellites, widths or intensities. Few atoms lie beside a dilute defect, so a shift doesn't show that its peak could be seen. A small v is a vacancy.", "lab_check": "This method missed its lab check, whose mark was a mean miss of 25%. On 36 shifts of a host's atom with one or two known bonds changed, r²SCAN's mean miss was 0.63 eV, or 56% of the measured shifts' mean size (59% in HSE06 and 52% in PBEsol). Of the 34 that were measured at 0.3 eV or more, it gave 33 the right sign and 1 almost no shift, but it gave the smaller shift of Si–H in silicon the wrong sign. All are lines of O, C, Si, Ge or As, so no metal's line was checked, and none was measured at a lone defect in a bulk crystal. They are of the same bond at a surface, at an interface or in a film, where its strain, screening and charge differ. Our shift was too large in 13 of the 14 where our defect was charged (mostly O–H), and too small in 15 of the 22 where it was neutral. On 6 shifts between two forms of a guest, mostly in heavily doped or implanted samples, r²SCAN's mean miss was 2.55 eV (89%), with every sign right. Most of that miss is from two shifts in SiO₂ between forms of opposite charge, which it made about 2.5 times too large.", "known_error": "In our tests in r²SCAN, a cell about twice as large moved 35 shifts at 16 charged defects by a mean 0.02 eV (1.5% of their mean size) and at most 0.08, and 12 shifts at 6 neutral ones by a mean 0.04 eV (6%) and at most 0.15, at a deep defect in silicon. A cutoff of 600 eV with harder PAW files for the light elements moved 20 shifts by a mean 0.01 eV (0.7%). Like atoms' core levels in the perfect cells differ by up to 0.04 eV, and mostly by under 0.01, so a shift of under 0.1 eV means little. Searching 61 defects again, with three times the random moves, found a lower state at 7 of their 183 stable charges (4%).", "notes": ["In r²SCAN the core levels of the atoms far from Ge_Si–v_O(+2) scatter by 0.17 eV, so its alignment is less sure, and any error in that moves all its shifts alike."], "lines": [{"line": "Ge 2p", "atom": "Ge2", "which": "the defect's own Ge", "neighbours_in_r²SCAN": "3 O at 1.67 to 1.69 Å", "Bader_charge_in_r²SCAN_e": 2.44, "against": "the line of Ge_Si(0) in the same crystal", "note": "With the hole the lowest empty level lies only 0.10 eV in PBEsol above the highest filled one, at this k-point, and the far atoms feel only part of the charge that they do of a hole in the perfect crystal (66% in PBEsol). So some charge may have fallen towards that hole, or another final state may lie close by, and this shift is less sure.", "shift_eV": {"r²SCAN": 2.92, "HSE06": 3.13, "PBEsol": 2.79}, "agreement_between_methods": "The three methods agree on the sign. They span 0.34 eV, or 12% of their mean size.", "parts_in_r²SCAN_eV": {"initial_state": 3.1, "screening": -0.18}, "alignment_and_images_included_in_r²SCAN_eV": 1.29, "reference_sites_in_r²SCAN": [{"neighbours": "4 O at 1.73 to 1.74 Å", "Bader_charge_e": 2.58}]}, {"line": "O 1s", "atom": "O8", "which": "the O whose bonds the defect changes most, or one of several such, which is on or near a site of its own, 1.7 Å from the nearest part of the defect", "neighbours_in_r²SCAN": "1 Si at 1.68 Å and 1 Ge at 1.69 Å", "Bader_charge_in_r²SCAN_e": -1.33, "against": "the line of O in the perfect crystal", "shift_eV": {"r²SCAN": 2.4, "HSE06": 2.52, "PBEsol": 2.37}, "agreement_between_methods": "The three methods agree on the sign. They span 0.15 eV, or 6% of their mean size.", "parts_in_r²SCAN_eV": {"initial_state": 3.06, "screening": -0.66}, "alignment_and_images_included_in_r²SCAN_eV": 1.27, "reference_sites_in_r²SCAN": [{"neighbours": "2 Si at 1.61 to 1.62 Å", "Bader_charge_e": -1.63}]}, {"line": "O 1s", "atom": "O9", "which": "of the O at and around the defect, the one with the largest initial-state shift, which is on or near a site of its own, 1.8 Å from the nearest part of the defect", "neighbours_in_r²SCAN": "3 Si at 1.77 to 1.82 Å", "Bader_charge_in_r²SCAN_e": -1.67, "against": "the line of O in the perfect crystal", "shift_eV": {"r²SCAN": 3.51, "HSE06": 3.55, "PBEsol": 3.41}, "agreement_between_methods": "The three methods agree on the sign. They span 0.14 eV, or 4% of their mean size.", "parts_in_r²SCAN_eV": {"initial_state": 3.9, "screening": -0.39}, "alignment_and_images_included_in_r²SCAN_eV": 1.2, "reference_sites_in_r²SCAN": [{"neighbours": "2 Si at 1.61 to 1.62 Å", "Bader_charge_e": -1.63}]}], "structure_in_r²SCAN": {"shape": "One Si lies between the sites, with 4 O at 1.58 to 1.82 Å. One Ge lies 0.66 Å from a 4-fold site of Si, with 3 O at 1.67 to 1.69 Å. A 2-fold site of O is empty, 3.03 Å from the Si and 2.27 Å from the Ge. A 4-fold site of Si is empty, 1.41 Å from the Si and 3.67 Å from the Ge. The two empty sites are 1.62 Å apart. Those two atoms are 5.04 Å apart.", "largest_force_eV_per_Å": 0.03, "triplet_above_the_closed_shell_at_this_structure_and_k_point_eV": 4.65, "nearest_and_most_shifted_atoms": {"columns": "atom, x, y and z (Å from the defect's middle), Bader charge (e), and initial-state shift (eV; Ge 2p, O 1s and Si 2p) from its own site in the perfect crystal, or for one of the defect's own atoms from its reference", "rows": ["Si1 -1.298 1.283 -1.479 +3.23 +2.35", "Ge2 1.220 -1.958 1.439 +2.44 +3.10", "O3 -1.655 1.923 -0.076 -1.63 +1.88", "O4 -1.676 -0.255 -1.542 -1.62 +1.82", "O5 0.230 1.464 -1.922 -1.62 +1.90", "O6 -0.030 -1.847 2.535 -1.38 +2.84", "O7 2.678 -1.268 1.941 -1.36 +2.77", "O8 1.026 -2.476 -0.162 -1.33 +3.06", "O9 -2.207 2.271 -2.703 -1.67 +3.90", "O10 2.845 -4.147 0.661 -1.62 +1.80", "Si11 2.085 -3.664 -0.698 +3.25 +1.73", "Si12 1.032 2.791 -2.429 +3.25 +1.42", "Si13 3.656 -1.793 3.187 +3.25 +1.59", "O14 -4.326 1.292 -1.617 -1.62 +1.64", "Si15 -1.480 -1.566 -2.512 +3.26 +1.35", "Si16 -3.882 2.667 -2.290 +3.24 +2.16", "Si17 -1.371 2.910 -4.136 +3.24 +2.16"]}, "references": {"Ge_Si(0)": "One Ge lies on a 4-fold site of Si, with 4 O at 1.73 to 1.74 Å."}, "primitive_cell_Å": ["4.9192 0.0000 0.0000", "-2.4596 4.2602 0.0000", "0.0000 0.0000 5.4160"], "supercell_matrix": [[-2, 1, 0], [-2, -3, 0], [2, 1, 2]], "nearest_image_Å": 13}, "run_times": ["r²SCAN relaxation in VASP, with core levels and a triplet's single point, 2 runs (143 to 144 atoms): 1,274 to 1,355 s each on 16 vCPUs (AMD EPYC, Intel Xeon).", "r²SCAN relaxation of the perfect cell in VASP, with core levels (144 atoms): 308 s on 16 vCPUs (AMD EPYC).", "r²SCAN single point in VASP, and its Bader charges in critic2, 3 runs (143 to 144 atoms): 343 to 488 s each on 16 vCPUs (AMD EPYC).", "r²SCAN single points without a core hole and with each, in VASP, from a semilocal warm-up, 3 runs (143 to 144 atoms): 367 to 678 s each on 16 vCPUs (AMD EPYC).", "HSE06 single point without a core hole, in VASP, from a semilocal warm-up, 3 runs (143 to 144 atoms): 564 to 658 s each on 16 vCPUs (AMD EPYC, Intel Xeon).", "HSE06 single point with a core hole, in VASP, from a semilocal warm-up, 5 runs (143 to 144 atoms): 628 to 984 s each on 16 vCPUs (AMD EPYC).", "PBEsol single points without a core hole and with each, in VASP, from a semilocal warm-up, 3 runs (143 to 144 atoms): 124 to 344 s each on 16 vCPUs (AMD EPYC, Intel Xeon).", "PBEsol single point without a core hole, in VASP, from a semilocal warm-up (144 atoms): 79 s on 16 vCPUs (Intel Xeon)."]}